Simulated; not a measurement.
{"formula": "LiGdW2O8", "space_group": "P-1", "property": "electric field gradients and quadrupole couplings", "method": {"name": "r²SCAN", "program": "dft", "known_error": "In our tests on 74 crystals, none a known magnet or with a U, 83 quadrupole couplings lay typically 10% from the measured ones, but small ones can be far off, and in four salts with nearly degenerate d orbitals Fe's Mössbauer splittings were mostly 1.6 to 3 times too large."}, "notes": ["The gradients are for atoms at rest. Vzz is the tensor's principal value of largest size. A coupling is the size of eQVzz/h, for the isotope's tabulated quadrupole moment Q (Stone, IAEA, INDC(NDS)-0833, 2021). A site's number counts its element's sites in the structure's order.", "Spin–orbit coupling is left out, which can move the gradients at and beside Gd and W. In our tests it moved some heavy elements' by next to nothing, and Bi's in Bi₂Se₃ by over half.", "The gradient at Gd is less sure than the known error says: in our tests on three metals, Gd's was 0.4 to 1.6 times the measured one.", "We haven't compared a gradient at W1 and W2 with measurement, so the known error doesn't cover it.", "The gradients are those of the magnetic state, whose order, uneven filling of the orbitals or slight distortion can give a site a gradient or an asymmetry that the structure's symmetry forbids. Where it makes a site's atoms differ, the largest is given. An NQR line leaves out the hyperfine field of that order, which would split it.", "The remaining notes are on the crystal's structure and ground state.", "In a wide-gap oxide of Ti, V, Nb, Ta, Mo or W, the gap in r²SCAN is typically 0 to 15% below the measured edge of absorption, by our tests.", "r²SCAN can choose the wrong magnetic order, or give one to a crystal that really has none."], "caution": "Some of these results are doubtful; see the notes after them.", "values": {"sites": {"Li": {"Vzz_1e21_V_per_m2": -0.23, "asymmetry": 0.67, "Vzz_axis": "at 26° to its shortest bond (to O)", "isotope": "7Li", "quadrupole_coupling_size_MHz": 0.219, "highest_NQR_line_MHz": 0.117}, "Gd": {"Vzz_1e21_V_per_m2": -6.6, "asymmetry": 0.73, "isotope": "155Gd", "quadrupole_coupling_size_MHz": 203, "highest_NQR_line_MHz": 110}, "W1": {"Vzz_1e21_V_per_m2": 25.4, "asymmetry": 0.43}, "W2": {"Vzz_1e21_V_per_m2": 27.9, "asymmetry": 0.34}, "O1": {"Vzz_1e21_V_per_m2": -1.23, "asymmetry": 0.54, "isotope": "17O", "quadrupole_coupling_size_MHz": 0.763, "highest_NQR_line_MHz": 0.218}, "O2": {"Vzz_1e21_V_per_m2": -3.34, "asymmetry": 0.26, "isotope": "17O", "quadrupole_coupling_size_MHz": 2.07, "highest_NQR_line_MHz": 0.613}, "O3": {"Vzz_1e21_V_per_m2": -2.59, "asymmetry": 0.87, "isotope": "17O", "quadrupole_coupling_size_MHz": 1.6, "highest_NQR_line_MHz": 0.433}, "O4": {"Vzz_1e21_V_per_m2": -1.57, "asymmetry": 0.7, "isotope": "17O", "quadrupole_coupling_size_MHz": 0.972, "highest_NQR_line_MHz": 0.27}, "O5": {"Vzz_1e21_V_per_m2": 1.27, "asymmetry": 0.8, "isotope": "17O", "quadrupole_coupling_size_MHz": 0.786, "highest_NQR_line_MHz": 0.215}, "O6": {"Vzz_1e21_V_per_m2": -1.95, "asymmetry": 0.83, "isotope": "17O", "quadrupole_coupling_size_MHz": 1.21, "highest_NQR_line_MHz": 0.329}, "O7": {"Vzz_1e21_V_per_m2": 2.2, "asymmetry": 0.48, "isotope": "17O", "quadrupole_coupling_size_MHz": 1.36, "highest_NQR_line_MHz": 0.392}, "O8": {"Vzz_1e21_V_per_m2": -2.53, "asymmetry": 0.73, "isotope": "17O", "quadrupole_coupling_size_MHz": 1.57, "highest_NQR_line_MHz": 0.434}}}, "structure": {"cell": {"a": 7.021, "b": 7.301, "c": 7.374, "alpha": 114.66, "beta": 115.23, "gamma": 91.29}, "sites": [["Li", "2i", 0.2534, 0.1727, 0.5016], ["Gd", "2i", 0.1792, 0.7865, 0.9582], ["W", "2i", 0.2585, 0.7954, 0.5284], ["W", "2i", 0.3534, 0.3962, 0.2067], ["O", "2i", 0.0426, 0.8075, 0.5991], ["O", "2i", 0.1347, 0.4878, 0.3006], ["O", "2i", 0.1793, 0.1379, 0.0608], ["O", "2i", 0.1787, 0.8615, 0.3032], ["O", "2i", 0.2862, 0.4885, 0.0083], ["O", "2i", 0.3849, 0.6725, 0.7647], ["O", "2i", 0.4513, 0.0382, 0.7517], ["O", "2i", 0.4849, 0.3278, 0.5124]], "relaxed_in": "r²SCAN", "starting_structure": "a guess, made by putting other elements into another crystal's structure, and relaxing or resizing it with learned potentials"}, "ground_state": {"method": "r²SCAN", "program": "dft", "energy_above_hull_meV_per_atom": 0, "magnetic_order": "ferromagnetic", "kind_of_order_is_decided_in_this_method": false}, "notes_on_the_results": {"notes": ["Where the asymmetry is near 1, Vzz's sign and axis say little.", "The remaining notes are on the crystal's structure and ground state.", "The magnetic order is undecided, since the lowest states are too close to rank with confidence."]}, "run_times": {"this_property": ["r²SCAN single point with electric field gradients (24 atoms, 150 k-points, spin-polarised): 1.7 min on 16 vCPUs (Intel Xeon)."]}}